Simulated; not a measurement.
{"series": "Wet etching of Si(SiH₃)₃–Br, with 2 further water molecules", "what_changes": "the etchant", "about": "These values are gathered from the members' own records, and the series may have further members that aren't given here. A pair of members is compared in the methods that have both. The methods disagree on it if two put it in opposite orders, each by more than any stated margin, and it's otherwise too close to tell if one is within that margin. Signs are counted likewise. A percentage is null where the mean size is within the margin. Agreement between methods doesn't show that they're right.", "quantities": [{"quantity": "the free-energy barrier at 25 °C, in kJ/mol, as the largest rise from the separate reactants, their complex or an intermediate", "methods_and_checks": ["Each cluster is a free molecule, whose name gives the bond that breaks after a dash, or as atoms 1 and 2 of its SMILES, and one step's rate isn't a film's etch rate. The functionals' values are def2-TZVPD single points by PySCF 2.15.1, in SMD water unless another continuum is named, on B3LYP-D4's structures, which a learned potential proposed, and with B3LYP-D4's vibrations. Any CCSD(T) is Psi4 1.11's DLPNO, with MP2's correction to the basis limit and ωB97M-V's solvation. The separate reactants are the cluster alone, and the etchant with its waters, each at 1 mol/L but for water, which is pure. Every method's barrier is along the path whose top is the lowest found by ωB97M-V, though it may start from a minimum beside that path, and every method's highest free energy is on that same path, which needn't be the lowest by the other methods. These calculations missed their check against measurements. ωB97M-V's barriers are 13 kJ/mol (17%) off on average for molecules in water, and order 49 of 53 clearly different pairs rightly, but its differences are about as far off as the measured ones are large. Against films' etch rates it's 27 kJ/mol (30%) off for Si, Ge and their compounds, and 44 (54%) too low for metals' oxides. It orders only 24 of 35 clear pairs of films rightly, and wrongly makes nitride faster than silica in dilute HF, and Ge slower than Si in H₂O₂.", {"for": ["OH⁻", "H₃O⁺ (hydrolysis)"], "about": "Water's own path also runs in such a bath, so a barrier above water's doesn't mean that this etchant slows the step."}, {"for": ["H₃O⁺ (hydrolysis)"], "about": "H₃O⁺ has to stay beside the bond, and one of its own few waters attacks, so its barrier is probably higher than in a bath. "}], "members": [{"member": "water", "note": "Associative. Its record lists a doubt.", "ωB97M-V": 25.4, "PBE0-D3(BJ)": 26.9, "r²SCAN-D4": 26.8, "LC-ωPBE-D3(BJ)": 27.2, "ωB97M-V in C-PCM": 30.3}, {"member": "OH⁻", "note": "Direct. Its record lists a doubt.", "ωB97M-V": 32.3, "PBE0-D3(BJ)": 40.2, "r²SCAN-D4": 33.7, "LC-ωPBE-D3(BJ)": 37.8, "ωB97M-V in C-PCM": 33.7}, {"member": "H₃O⁺ (hydrolysis)", "note": "Associative. Its record lists a doubt.", "PBE0-D3(BJ)": 81.9, "r²SCAN-D4": 85.7, "LC-ωPBE-D3(BJ)": 79.2, "ωB97M-V in C-PCM": 89.9}, {"member": "HF", "note": "Associative.", "ωB97M-V": 43.7, "PBE0-D3(BJ)": 54.9, "r²SCAN-D4": 45.9, "LC-ωPBE-D3(BJ)": 54.4, "ωB97M-V in C-PCM": 58.8}, {"member": "F⁻", "note": "Associative. Its record lists a doubt.", "ωB97M-V": 26.1, "PBE0-D3(BJ)": 32.8, "r²SCAN-D4": 27.5, "LC-ωPBE-D3(BJ)": 32.0, "ωB97M-V in C-PCM": 29.2}, {"member": "HF₂⁻", "note": "Associative. Its record lists a doubt.", "ωB97M-V": 38.4, "PBE0-D3(BJ)": 42.5, "r²SCAN-D4": 36.0, "LC-ωPBE-D3(BJ)": 43.6, "ωB97M-V in C-PCM": 41.8}]}, {"quantity": "the path's highest free energy above the separate reactants at 25 °C, in kJ/mol", "methods_and_checks": ["Each cluster is a free molecule, whose name gives the bond that breaks after a dash, or as atoms 1 and 2 of its SMILES, and one step's rate isn't a film's etch rate. The functionals' values are def2-TZVPD single points by PySCF 2.15.1, in SMD water unless another continuum is named, on B3LYP-D4's structures, which a learned potential proposed, and with B3LYP-D4's vibrations. Any CCSD(T) is Psi4 1.11's DLPNO, with MP2's correction to the basis limit and ωB97M-V's solvation. The separate reactants are the cluster alone, and the etchant with its waters, each at 1 mol/L but for water, which is pure. Every method's barrier is along the path whose top is the lowest found by ωB97M-V, though it may start from a minimum beside that path, and every method's highest free energy is on that same path, which needn't be the lowest by the other methods. These calculations missed their check against measurements. ωB97M-V's barriers are 13 kJ/mol (17%) off on average for molecules in water, and order 49 of 53 clearly different pairs rightly, but its differences are about as far off as the measured ones are large. Against films' etch rates it's 27 kJ/mol (30%) off for Si, Ge and their compounds, and 44 (54%) too low for metals' oxides. It orders only 24 of 35 clear pairs of films rightly, and wrongly makes nitride faster than silica in dilute HF, and Ge slower than Si in H₂O₂.", {"for": ["OH⁻", "H₃O⁺ (hydrolysis)"], "about": "Water's own path also runs in such a bath, so a barrier above water's doesn't mean that this etchant slows the step."}, {"for": ["H₃O⁺ (hydrolysis)"], "about": "H₃O⁺ has to stay beside the bond, and one of its own few waters attacks, so its barrier is probably higher than in a bath. "}], "members": [{"member": "water", "ωB97M-V": 25.4, "PBE0-D3(BJ)": 26.9, "r²SCAN-D4": 26.8, "LC-ωPBE-D3(BJ)": 27.2, "ωB97M-V in C-PCM": 30.3}, {"member": "OH⁻", "ωB97M-V": 32.3, "PBE0-D3(BJ)": 40.2, "r²SCAN-D4": 33.7, "LC-ωPBE-D3(BJ)": 37.8, "ωB97M-V in C-PCM": 33.7}, {"member": "H₃O⁺ (hydrolysis)", "PBE0-D3(BJ)": 81.9, "r²SCAN-D4": 85.7, "LC-ωPBE-D3(BJ)": 79.2, "ωB97M-V in C-PCM": 89.9}, {"member": "HF", "ωB97M-V": 43.7, "PBE0-D3(BJ)": 54.9, "r²SCAN-D4": 45.9, "LC-ωPBE-D3(BJ)": 54.4, "ωB97M-V in C-PCM": 58.8}, {"member": "F⁻", "ωB97M-V": 26.1, "PBE0-D3(BJ)": 32.8, "r²SCAN-D4": 27.5, "LC-ωPBE-D3(BJ)": 32.0, "ωB97M-V in C-PCM": 29.2}, {"member": "HF₂⁻", "ωB97M-V": 38.4, "PBE0-D3(BJ)": 42.5, "r²SCAN-D4": 36.0, "LC-ωPBE-D3(BJ)": 43.6, "ωB97M-V in C-PCM": 41.8}]}, {"quantity": "the free energy of the whole reaction with the neutral reagent, between separate molecules with no explicit water at 25 °C, in kJ/mol", "methods_and_checks": ["Each cluster is a free molecule, whose name gives the bond that breaks after a dash, or as atoms 1 and 2 of its SMILES, and one step's rate isn't a film's etch rate. The functionals' values are def2-TZVPD single points by PySCF 2.15.1, in SMD water unless another continuum is named, on B3LYP-D4's structures, which a learned potential proposed, and with B3LYP-D4's vibrations. Any CCSD(T) is Psi4 1.11's DLPNO, with MP2's correction to the basis limit and ωB97M-V's solvation. The separate reactants are the cluster alone, and the etchant with its waters, each at 1 mol/L but for water, which is pure.", "Against eight measured equilibria, ωB97M-V's net reactions are 28 kJ/mol (109%) too favourable for the four in which HF replaces a borate's OH, and 6 (47%) off on average for the rest.", {"for": ["HF"], "about": "Against the NBS tables (Wagman et al., J. Phys. Chem. Ref. Data 11, Suppl. 2, 1982), ωB97M-V in SMD hydrates a lone HF 14 kJ/mol (43%) too weakly, and a water 4 kJ/mol (16%) too strongly, which by itself makes the side with HF too high."}], "members": [{"member": "water", "ωB97M-V": 26.5, "PBE0-D3(BJ)": 33.8, "r²SCAN-D4": 24.9, "LC-ωPBE-D3(BJ)": 29.1, "CCSD(T)": 30.1, "ωB97M-V in C-PCM": 20.0}, {"member": "HF", "ωB97M-V": -4.9, "PBE0-D3(BJ)": 5.1, "r²SCAN-D4": -7.2, "LC-ωPBE-D3(BJ)": -0.6, "CCSD(T)": -0.7, "ωB97M-V in C-PCM": -8.6}], "agreement": {"margin": 4.0, "all methods": {"on_each_member's_sign": {"agree": 1, "disagree": 1}, "on_each_pair's_order": {"agree": 1, "disagree": 0}}, "PBE0-D3(BJ) against ωB97M-V": {"on_each_member's_sign": {"agree": 1, "disagree": 1}, "on_each_pair's_order": {"agree": 1, "disagree": 0}, "mean_difference": 8.65, "mean_absolute_difference_as_percent_of_the_mean_size": 55.1, "mean_absolute_difference_in_changes_between_members_as_percent_of_their_mean_size": 8.6}, "r²SCAN-D4 against ωB97M-V": {"on_each_member's_sign": {"agree": 2, "disagree": 0}, "on_each_pair's_order": {"agree": 1, "disagree": 0}, "mean_difference": -1.95, "mean_absolute_difference_as_percent_of_the_mean_size": 12.4, "mean_absolute_difference_in_changes_between_members_as_percent_of_their_mean_size": 2.2}, "LC-ωPBE-D3(BJ) against ωB97M-V": {"on_each_member's_sign": {"agree": 1, "disagree": 0, "too_close_to_tell": 1}, "on_each_pair's_order": {"agree": 1, "disagree": 0}, "mean_difference": 3.45, "mean_absolute_difference_as_percent_of_the_mean_size": 22.0, "mean_absolute_difference_in_changes_between_members_as_percent_of_their_mean_size": 5.4}, "CCSD(T) against ωB97M-V": {"on_each_member's_sign": {"agree": 1, "disagree": 0, "too_close_to_tell": 1}, "on_each_pair's_order": {"agree": 1, "disagree": 0}, "mean_difference": 3.9, "mean_absolute_difference_as_percent_of_the_mean_size": 24.8, "mean_absolute_difference_in_changes_between_members_as_percent_of_their_mean_size": 1.9}, "ωB97M-V in C-PCM against ωB97M-V": {"on_each_member's_sign": {"agree": 2, "disagree": 0}, "on_each_pair's_order": {"agree": 1, "disagree": 0}, "mean_difference": -5.1, "mean_absolute_difference_as_percent_of_the_mean_size": 32.5, "mean_absolute_difference_in_changes_between_members_as_percent_of_their_mean_size": 8.9}}}]}